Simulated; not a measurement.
{"property": "binding energies and charge levels of a defect pair", "host": "zinc-blende InP", "formula": "InP", "space_group": "F-43m", "defect": "Be on a site of In next to Si on a site of In", "symbol": "Be_In–Si_In", "method": "The defects' values and the gaps are calculated by DFT, and not measured. The main ones are the hybrid HSE06's, with r²SCAN's beside them where those were obtained. The program is the DFT code, a plane-wave PAW code, at 420 eV, with one mean-value k-point in each supercell. In every functional the cell is held at r²SCAN's lattice, and the host's sites and the distances between them are r²SCAN's. At each charge r²SCAN relaxed many starts in the small cell (sites, bonds made or broken, spins and random moves), and the best of those in the main cell. HSE06 then relaxed the best few at the charges that might be stable, with further starts where a carrier might settle on one atom. In the main cell the lowest states' energies add r²SCAN's change from that k-point to a 2×2×2 mesh. Charged cells have Kumagai and Oba's correction (Phys. Rev. B 89, 195205), by our own code, with the static permittivity. Band edges are the perfect crystal's in the same functional, a hybrid's from a coarse mesh plus r²SCAN's change to a fine one, and they aren't shifted to the measured gap. As a check of the size, r²SCAN's lowest structures were relaxed again in the large cell. There is no spin–orbit coupling, dispersion term or vibrational energy. Each run's spin is collinear and fixed. Open shells with no net spin were tried only on dangling bonds in a covalent crystal, or where some moments had turned over by themselves. Holes on separate anions were mostly tried only with parallel spins, so their net spin is undecided.", "known_error": "Against 60 measured levels of pairs, most of them in Si and none a deep one in an oxide, this method's HSE06 missed by 0.09 eV on average and by at most 0.42, so close levels or spins may be in the wrong order, and 14 of the 60 came out metastable or at or beyond a band's edge. Against 18 measured binding energies HSE06 missed by 0.21 eV on average and by at most 0.74, nearly always binding too strongly. Other functionals' values weren't checked against measurements. Levels in wide-gap oxides and nitrides are probably less sure, since they move with the share of exact exchange. The large cell moved about 95% of r²SCAN's levels and bindings by 0.09 eV or less, though it tends to move a layered host's further. Searching 61 defects again, with three times the random moves, found a lower state in HSE06 for 5 of them, by 0.2 to 0.5 eV, and at 7 of 183 stable charges.", "definitions": "The two parts are nearest neighbours of their kinds of site, and an interstitial lies beside its partner or on an atom beside it. A binding energy is the separate parts' energy less the pair's, so it's positive where they attract. At a fixed charge the parts share it in the cheapest way that their counted states allow, which may leave a hole (h⁺) or an electron (e⁻) to the crystal. At a given Fermi level each has its own stable charge, and electrons come and go at that level. A neutral defect is the lowest of its neutral state and its charged ones with their carriers given to the crystal, at the band's edge or self-trapped. Each charge has the lowest sites, shape and spin that were found for it, so a level may join states on unlike sites. Levels are thermodynamic. Stable charges, structures and unlabelled values are HSE06's. A level at or just beyond an edge is of a localised state, and may lie inside the real gap, above all where HSE06's is too narrow. Another functional's values are for the same charges, from its own valence band, and may lie outside its own gap. They're left out where no such state was obtained in it, or its lowest isn't counted. A state isn't counted if a carrier has over 30% of its weight spread on the far half of the atoms, so shallow, hydrogen-like levels are missing, and such a donor or acceptor shows as charged across the gap. Nor is one in which the host breaks down at an extreme charge, by joining its anions with more holes than the parts bring or by further atoms leaving their sites, though most that have a milder charge's shape do count, as do most pairs with v_O at +2. Such states weren't searched in full. A state's energy is its cell's less the perfect cell's, with its electrons exchanged at the valence band's top and no reservoir for its atoms. Its nearest atoms are in Å from its middle. An atom's moment is the spin in its share of the cell, which can be a neighbour's dangling bond's. A small v is a vacancy.", "notes_with_values_in_HSE06_unless_they_name_another_method": [], "band_gap_eV": {"HSE06": 1.35, "r2SCAN": 1.03}, "binding_energies": {"at_fixed_charge": [{"reaction": "Be_In(-1) + Si_In(+1) → Be_In–Si_In(0)", "binding_eV": {"HSE06": 0.21, "r2SCAN": 0.2, "r2SCAN_in_the_large_cell": 0.2}}], "by_fermi_level_in_HSE06": [{"fermi_level": "the valence band's top", "reaction": "Be_In(-1) + Si_In(+1) → Be_In–Si_In(0)", "binding_eV": {"HSE06": 0.21}}, {"fermi_level": "mid-gap", "reaction": "Be_In(-1) + Si_In(+1) → Be_In–Si_In(0)", "binding_eV": {"HSE06": 0.21}}, {"fermi_level": "the conduction band's bottom", "reaction": "Be_In(-1) + Si_In(+1) → Be_In–Si_In(0)", "binding_eV": {"HSE06": 0.21}}], "between_neutral_defects_in_HSE06": {"binding_eV": {"HSE06": 1.56}, "with_their_carriers_in_the_crystal": ["Be_In(-1)", "Si_In(+1)"]}, "further_apart_in_r2SCAN": {"charge": 0, "about": "Some pairings beyond nearest neighbours, on the nearest pair's kinds of site, each relaxed once at its spin, with no search. A negative energy means that it's bound more strongly.", "pairings": [{"sites_apart_Å": 5.91, "energy_above_the_nearest_pair_eV": {"r2SCAN": -0.03}}]}}, "stable_charges_in_HSE06": [0], "charge_transition_levels": [], "parts_alone": {"Be_In": {"stable_charges_in_HSE06": [-1], "charge_transition_levels": []}, "Si_In": {"stable_charges_in_HSE06": [1], "charge_transition_levels": []}}, "states": [{"method": "HSE06, with r²SCAN's change to the finer mesh in its energy", "charge": 0, "stable_for_fermi_levels_eV": [0.0, 1.35], "net_spin_μB": 0, "structure": "One Be lies on a 4-fold site of In, with 4 P at 2.24 to 2.39 Å. One Si lies on a 4-fold site of In, with 4 P at 2.31 to 2.33 Å. Those two atoms are 4.04 Å apart.", "energy_eV": {"HSE06": 10475.184}, "of_which_Kumagai_Oba_correction_eV": 0, "nearest_atoms": ["Be -1.43 0.03 1.43", "Si 1.43 -0.03 -1.43", "P -0.16 1.29 2.78", "P -2.78 1.28 0.16", "P -2.73 -1.32 2.73", "P 0.14 1.31 -2.81", "P 2.81 1.31 -0.15", "P 0.01 -1.21 -0.02", "P 2.78 -1.35 -2.79"]}], "search": {"charges_tried": [-2, -1, 0, 1, 2], "r2SCAN_relaxations_in_the_small_cell": 221, "r2SCAN_relaxations_in_the_main_cell": 10, "HSE06_relaxations": 1}, "host_crystal": {"lattice": "relaxed in r²SCAN", "primitive_cell_Å": ["2.9536 -2.9536 0.0000", "-2.9536 0.0000 -2.9536", "2.9536 2.9536 0.0000"], "atoms_Å": ["In 0.0000 0.0000 0.0000", "P 1.4768 -1.4768 -1.4768"], "static_permittivity_in_r2SCAN_xx_yy_zz": [12.7, 12.7, 12.7], "supercells": {"small": {"atoms": 64, "nearest_image_Å": 11.8}, "main": {"atoms": 216, "nearest_image_Å": 17.7, "matrix": [[-3, -6, -3], [-3, 0, 3], [-3, 0, -3]], "k_point": [0.23, -0.23, -0.25]}, "large": {"atoms": 512, "nearest_image_Å": 23.6}}}, "run_times": ["search of many r²SCAN relaxations, four at a time, in the small cell, 9 runs (64 atoms): 881 to 1,584 s each on 16 vCPUs (AMD EPYC).", "r²SCAN relaxation, in the main cell, 12 runs: 4 to 14 s each on one H100.", "HSE06 band edges, in the primitive cell (2 atoms): 10 s on 32 vCPUs (AMD EPYC).", "r²SCAN band edges, in the primitive cell, 2 runs (2 atoms): 5 to 24 s each on 32 vCPUs (AMD EPYC).", "HSE06 relaxation, in the main cell, 2 runs: 12 to 14 s each on one H100.", "r²SCAN single point, in the main cell on 2×2×2 k-points, 6 runs: 8 to 9 s each on one H100.", "r²SCAN single point, in the main cell: 4 s on one H100.", "r²SCAN relaxation, in the large cell, 2 runs: 12 to 16 s each on one H100."]}